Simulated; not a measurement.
{"formula": "Sr5Pt4", "space_group": "Pnma", "property": "electric field gradients and quadrupole couplings", "method": {"name": "r²SCAN", "program": "dft", "known_error": "These runs use's own PAW data, which differ from the ground state's."}, "notes": ["The gradients are for atoms at rest. Vzz is the tensor's principal value of largest size. A coupling is the size of eQVzz/h, for the isotope's tabulated quadrupole moment Q (Stone, IAEA, INDC(NDS)-0833, 2021). A site's number counts its element's sites in the structure's order.", "Spin–orbit coupling is left out, which can move the gradients at and beside Pt. In our tests it moved some heavy elements' by next to nothing, and Bi's in Bi₂Se₃ by over half."], "caution": "Some of these results are doubtful; see the notes after them.", "values": {"sites": {"Sr1": {"Vzz_1e21_V_per_m2": 0.82, "asymmetry": 0.31, "isotope": "87Sr", "quadrupole_coupling_size_MHz": 6.07, "highest_NQR_line_MHz": 1.0}, "Sr2": {"Vzz_1e21_V_per_m2": 2.51, "asymmetry": 0.79, "isotope": "87Sr", "quadrupole_coupling_size_MHz": 18.5, "highest_NQR_line_MHz": 2.92}, "Sr3": {"Vzz_1e21_V_per_m2": 2.49, "asymmetry": 0.41, "isotope": "87Sr", "quadrupole_coupling_size_MHz": 18.4, "highest_NQR_line_MHz": 3.02}, "Pt1": {"Vzz_1e21_V_per_m2": -19.6, "asymmetry": 0.4, "Vzz_axis": "towards a neighbouring Pt"}, "Pt2": {"Vzz_1e21_V_per_m2": -17.7, "asymmetry": 0.51, "Vzz_axis": "towards a neighbouring Pt"}, "Pt3": {"Vzz_1e21_V_per_m2": -14.8, "asymmetry": 0.6, "Vzz_axis": "towards a neighbouring Pt"}}}, "structure": {"cell": {"a": 7.931, "b": 15.611, "c": 8.101}, "sites": [["Sr", "4c", 0.1569, 0.25, 0.0095], ["Sr", "8d", 0.0252, 0.5996, 0.6828], ["Sr", "8d", 0.1803, 0.6203, 0.174], ["Pt", "4c", 0.0294, 0.25, 0.6074], ["Pt", "4c", 0.2691, 0.25, 0.3718], ["Pt", "8d", 0.1494, 0.0431, 0.9763]], "relaxed_in": "r²SCAN", "starting_structure": "a calculated one from the Materials Project"}, "ground_state": {"method": "r²SCAN", "program": "dft", "energy_above_hull_meV_per_atom": 0, "magnetic_order": "none"}, "notes_on_the_results": {"notes": ["By Löwdin's projections in the DFT code, Pt1's d orbitals hold 9.23 electrons, and dxy + dx²−y² − (dxz + dyz)/2 − dz² is +0.05, with z along the axis of Vzz; Pt2's d orbitals hold 9.23 electrons, and dxy + dx²−y² − (dxz + dyz)/2 − dz² is +0.05, with z along the axis of Vzz; Pt3's d orbitals hold 9.23 electrons, and dxy + dx²−y² − (dxz + dyz)/2 − dz² is +0.04, with z along the axis of Vzz. These counts move charge from anions to cations, so they compare only between sites with like neighbours, and to about 0.03 electron. A positive imbalance makes Vzz more positive, but uneven p orbitals, which aren't counted, often outweigh it.", "The gradient at Pt1, Pt2 and Pt3 is what is left of large parts that cancel.", "At Sr1, Sr2 and Sr3, a coarser mesh of k-points may change the gradient by up to a quarter, or by 0.04 × 10²¹ V/m² where it is small.", "We haven't compared a gradient at Pt1, Pt2 and Pt3 with measurement, so the known error doesn't cover it."]}, "run_times": {"this_property": ["r²SCAN single point with electric field gradients (36 atoms, 100 k-points): 38 s on 16 vCPUs (Intel Xeon).", "r²SCAN single point with electric field gradients on a coarser k-mesh as a check (36 atoms, 72 k-points): 3.1 min on 4 vCPUs (Intel Xeon).", "r²SCAN single point (36 atoms, 100 k-points): 87 s on 16 vCPUs (AMD EPYC).", "Together these used 46 vCPU-minutes."]}}